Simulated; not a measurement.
{"formula": "SrRuO4", "space_group": "I4_1/amd", "property": "Bader charges", "method": {"name": "r²SCAN, with Bader's analysis of the density", "program": "our DFT code", "known_error": "In our tests on over 100 crystals, our DFT code's and VASP's mean charges of an element differed by 0.01 e in the median, and by about 0.3 e at most, in perchlorates, where our DFT code's match a calculation with all the electrons."}, "notes": ["A Bader charge is not an oxidation state: in a salt it's usually smaller, and in an alloy it also counts how the atoms share the space.", "Our own script averages the atoms' charges, and gives any maximum of the density on a bond between two like atoms of a non-metal or metalloid to those atoms.", "The remaining notes are on the crystal's structure and ground state.", "r²SCAN can choose the wrong magnetic order, or give one to a crystal that really has none."], "caution": "The crystal's structure or ground state is in some doubt; see the notes after the results.", "values": {"mean_charges_e": {"Sr": 1.69, "Ru": 2.12, "O": -0.95}, "mean_basin_volumes_Å3": {"Sr": 16.5, "Ru": 12.7, "O": 17.6}}, "structure": {"origin_choice": 2, "cell": {"a": 7.677, "c": 6.76}, "sites": [["Sr", "4a", 0, 0.75, 0.125], ["Ru", "4b", 0, 0.25, 0.375], ["O", "16h", 0, 0.0707, 0.2106]], "relaxed_in": "r²SCAN", "starting_structure": "a calculated one from the Alexandria database"}, "ground_state": {"method": "r²SCAN", "program": "our DFT code", "energy_above_hull_meV_per_atom": 28, "magnetic_order": "antiferromagnetic"}, "notes_on_the_results": {"notes": ["The remaining notes are on the crystal's structure and ground state.", "The crystal lies 28 meV per atom above another structure of this formula, one from our own calculations in space group I4_1/a.", "Without a U, the gap in r²SCAN of a compound with moments on an open d shell can be several times too narrow.", "The ground state leaves out spin–orbit coupling, which is strong on Ru, and can change or remove the moments, and with them the order and any gap."]}, "run_times": {"this_property": ["Our DFT code, r²SCAN single point with Bader charges (12 atoms, 192 k-points, spin-polarised): 50 s on 4 vCPUs (AMD EPYC)."]}}